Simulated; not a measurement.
{"formula": "Cr3Si", "space_group": "Pm-3n", "property": "a calculation that gave no result", "of": "relaxed structure and ground state", "method": {"name": "r²SCAN-L", "program": "VASP 6.6.1", "in_general": "The crystal is relaxed with density functional theory in VASP, a plane-wave PAW code, using r²SCAN-L, a meta-GGA functional that takes the density's Laplacian in place of the orbitals' kinetic energy, with spin. DFT starts from a learned potential's guess (PET-MAD or PET-OMat) where that lies near the starting structure, and from the starting structure too where the guess goes far. A few collinear magnetic orders are tried wherever a moment survives, and the relaxation keeps the starting symmetry unless such an order lowers it. All this is at 0 K, for perfectly ordered crystals, without zero-point energy, spin–orbit coupling, a Hubbard U or long-range dispersion forces. VASP gives the energies, forces and stresses, and our own optimiser moves the atoms and the cell, with the stress corrected for the finite cutoff. With moments it converges badly in VASP at these settings. In our tests on 16 small magnets a tenth of its runs failed, and only four crystals had a result after four or more hours on 16 CPUs. Four elements that it doesn't take here converged in it to energies that seem too low by over 0.1 eV per atom, and a compound could do the same."}, "notes": ["Its times may leave out other runs that it had begun."], "structure": {"relaxed_in": null, "starting_structure": "a measured one from the Crystallography Open Database", "before_relaxation": {"space_group": "Pm-3n", "cell": {"a": 4.555}, "sites": [["Cr", "6c", 0.25, 0, 0.5], ["Si", "2a", 0, 0, 0]]}}, "notes_on_the_results": {"notes": ["The electrons settled in another state when the bands were calculated."]}, "run_times": {"this_calculation": ["VASP, r²SCAN-L single point, 13 runs: from 1.7 min (8 atoms, 256 k-points, light settings) to 23 min (8 atoms, 256 k-points, spin-polarised, light settings) on 4 vCPUs (AMD EPYC), summing to 90 min.", "VASP, r²SCAN-L single point, 5 runs (16 atoms, 128 k-points, spin-polarised, light settings): 4.6 to 36 min each on 16 vCPUs, summing to 60 min.", "The learned potential PET-OMat, finite-difference Hessian to precondition DFT's relaxation, 7 runs: from 7 s to 13 s (both of those: 8 atoms) on 4 vCPUs, summing to 67 s.", "VASP, r²SCAN-L relaxation (8 atoms, 256 k-points, 3 steps): 3.6 min on 4 vCPUs (AMD EPYC).", "VASP, r²SCAN-L relaxation, 5 runs (8 atoms, spin-polarised): from 52 min (256 k-points, 6 steps) to 2.6 h (256 k-points, 14 steps) on 16 vCPUs, summing to 7.1 h.", "VASP, r²SCAN-L relaxation, with its SCF unconverged, 4 runs (spin-polarised): from 25 min (8 atoms, 256 k-points) to 1.9 h (16 atoms, 175 k-points) on 16 vCPUs, summing to 4.9 h.", "VASP, check of an input that wasn't run, unfinished, 4 runs: 1 to 2 s each on 16 vCPUs, summing to 6 s.", "VASP, r²SCAN-L single point, with its SCF unconverged, 2 runs (16 atoms, 216 k-points, spin-polarised): 85 min to 1.8 h each on 16 vCPUs (AMD EPYC).", "VASP, r²SCAN-L single point with band energies, 2 runs (8 atoms, 500 k-points, bands at 155 k-points): 2.2 min and 6.0 min (spin-polarised) on 16 vCPUs (AMD EPYC).", "Together these used 267 vCPU-hours."]}}